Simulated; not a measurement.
{"formula": "K2La2Ti3O10", "space_group": "I4/mmm", "property": "spin–orbit splittings at the band edges", "method": {"name": "r²SCAN with spin–orbit coupling", "program": "dft", "known_error": "In our tests on 11 semiconductors with no atom heavier than tellurium, r²SCAN's split-off energies were typically 5% under the measured ones (in Carrier and Wei, arXiv:cond-mat/0403409), while its gaps are usually too narrow, and its spin splittings have had only one test against measurement (Sakano et al., arXiv:1205.3005)."}, "notes": ["The bands, and so the gap, were made self-consistent with spin–orbit coupling, with no atom moved.", "The crystal has an inversion, which with time reversal keeps every level twofold, so no band's spins are split.", "Coordinates of k are in the reciprocal axes of the conventional cell.", "The remaining notes are on the crystal's structure and ground state.", "The gap in r²SCAN is typically 20 to 30% too narrow, by our tests."], "values": {"r²SCAN_gap_without_the_coupling_eV": 2.51, "r²SCAN_gap_with_the_coupling_eV": 2.51, "valence_top_at": "zone-boundary point k = (0.5, 0.5, 0)", "conduction_bottom_at": "Γ", "valence_spin_splitting_meV": 0, "valence_spin_splitting_coefficient_α_eV_Å": 0, "conduction_spin_splitting_meV": 0, "conduction_spin_splitting_coefficient_α_eV_Å": 0}, "measured": ["Measured: band gap 3.5 eV.", "Measured: band gap 3.4 eV.", "Measured: band gap 3.6 eV (Ruddlesden-Popper, undoped)."], "structure": {"cell": {"a": 3.881, "c": 29.713}, "sites": [["K", "4e", 0, 0, 0.2922], ["La", "4e", 0, 0, 0.4282], ["Ti", "2a", 0, 0, 0], ["Ti", "4e", 0, 0, 0.1408], ["O", "4c", 0, 0.5, 0], ["O", "4e", 0, 0, 0.0645], ["O", "4e", 0, 0, 0.1995], ["O", "8g", 0, 0.5, 0.1275]], "relaxed_in": "r²SCAN", "starting_structure": "a calculated one from the Materials Project"}, "ground_state": {"method": "r²SCAN", "program": "dft", "energy_above_hull_meV_per_atom": 0, "magnetic_order": "none"}, "notes_on_the_results": {"notes": ["Without the coupling, neither edge is a threefold level that lies clear of the other bands, so no split-off energy is given."]}, "run_times": {"this_property": ["r²SCAN+SOC single point with band energies (17 atoms, 49 k-points, with a search for the band edges over many further k-points): 24 s on 16 vCPUs (AMD EPYC)."]}}